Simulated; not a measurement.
{"formula": "Rb3NaNp2Se6", "space_group": "C2/m", "property": "magnetic ground state among collinear orders", "method": {"name": "r²SCAN+rVV10", "program": "dft", "known_error": "On compounds of Ce, Yb and the actinides in our tests, it told rightly whether a magnet has a net moment or is an antiferromagnet in 29 of 41, and gave moments to 30 of 43 that have no magnetic order."}, "notes": ["The moments are spins alone, and a site's is that within a sphere whose radius is about 0.4 of its atom's shortest bond.", "The values with spin–orbit coupling rest on a further run, with no atom moved and the spins started along c. All the others leave it out. A small change in an actinide's spin doesn't show that the coupling matters little.", "A partly filled 5f shell has several states in r²SCAN, and a calculation can end in one that is up to 0.1 eV per atom above the lowest, with another gap and another ranking of the magnetic orders.", "The moments on neptunium are the spins alone, without the orbital moment, which opposes the spin and is usually as large or larger. The real moments on neptunium, and their order, may be quite different, or they may vanish.", "The fillings of the 5f orbitals in these states weren't compared, so some of the difference between them may not be a coupling of the spins.", "r²SCAN puts the filled 5f levels of neptunium too high and the empty ones too low, so the real gap may be much wider than r²SCAN's.", "With spin–orbit coupling a gap in r²SCAN+rVV10 is usually too narrow, so it needn't be nearer the real one than the gap without."], "caution": "Some of these results are doubtful; see the notes after them.", "structure": {"cell": {"a": 7.402, "b": 12.816, "c": 8.212, "beta": 107.31}, "sites": [["Rb", "2a", 0, 0, 0], ["Rb", "4g", 0, 0.3439, 0], ["Na", "2d", 0, 0.5, 0.5], ["Np", "4h", 0, 0.1675, 0.5], ["Se", "4i", 0.21, 0, 0.6939], ["Se", "8j", 0.2452, 0.3214, 0.6999]], "relaxed_in": "r²SCAN+rVV10", "starting_structure": "a calculated one from the Alexandria database"}, "values": {"magnetic_order": "antiferromagnetic", "kind_of_order_is_decided_in_this_method": true, "net_moment_μB_per_formula_unit": 0.0, "site_moments_μB": {"Np": [3.06, -3.06]}, "with_spin_orbit": {"sizes_of_spin_moments_μB": {"Np": 2.89}}, "without_it_on_the_same_k_points": {"sizes_of_spin_moments_μB": {"Np": 3.06}}, "list_of_orders": [{"order": "spins opposed in all of the Np–Np pairs at 4.24 Å, all at 4.27 Å and all at 8.25 Å", "energy_meV_per_magnetic_atom": -114}, {"order": "the ground state's order (spins opposed in all of the Np–Np pairs at 4.24 Å, all at 4.27 Å and none at 8.25 Å)", "energy_meV_per_magnetic_atom": -114}, {"order": "spins opposed in none of the Np–Np pairs at 4.24 Å, none at 4.27 Å and all at 8.25 Å", "energy_meV_per_magnetic_atom": -0.1}, {"order": "parallel spins", "energy_meV_per_magnetic_atom": 0}]}, "ground_state": {"method": "r²SCAN+rVV10", "program": "dft", "energy_above_hull_meV_per_atom": 0}, "notes_on_the_results": {"notes": ["By their coarse meshes of k-points, the list's energies can be several meV off.", "Spins are opposed in all of the Np–Np pairs at 4.26 Å and in all at 4.29 Å. The spins form alternating (010) layers, 2.1 to 4.3 Å apart.", "This is the lowest state found from 12 collinear starts. The list's distances and energies, per Np, are from rougher runs with fewer k-points, on the structure relaxed from parallel spins. With the two compared states relaxed and with the full k-points, this state lies 117 meV per Np below parallel spins. The order that is lowest in the list has no final run to set against this one, so the pattern of the opposed spins is in doubt. The list leaves out further states, from +14.2 up. In the list, the state at 0 is a metal."]}}